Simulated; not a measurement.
{"formula": "Ag5BiSe4", "space_group": "C2/m", "property": "spin–orbit splittings at the band edges", "method": {"name": "r²SCAN with spin–orbit coupling", "program": "dft", "known_error": "In our tests on 11 semiconductors with no atom heavier than tellurium, r²SCAN's split-off energies were typically 5% under the measured ones (in Carrier and Wei, arXiv:cond-mat/0403409), while its gaps are usually too narrow, and its spin splittings have had only one test against measurement (Sakano et al., arXiv:1205.3005)."}, "notes": ["The bands, and so the gap, were made self-consistent with spin–orbit coupling, with no atom moved.", "The remaining notes are on the crystal's structure and ground state.", "r²SCAN puts Cu's and Ag's filled d levels too high, so such a compound's gap is typically 0.6 to 1.1 eV too narrow, and can close."], "caution": "The crystal's structure or ground state is in some doubt; see the notes after the results.", "structure": {"cell": {"a": 17.006, "b": 4.129, "c": 6.738, "beta": 103.32}, "sites": [["Ag", "2a", 0, 0, 0], ["Ag", "4i", 0.2994, 0, 0.8286], ["Ag", "4i", 0.3055, 0, 0.3998], ["Bi", "2c", 0, 0, 0.5], ["Se", "4i", 0.1494, 0, 0.8349], ["Se", "4i", 0.4367, 0, 0.7331]], "relaxed_in": "r²SCAN", "starting_structure": "a calculated one from the Alexandria database"}, "values": {"r²SCAN_gap_without_the_coupling_eV": 0.1, "r²SCAN_gap_with_the_coupling_eV": 0.0}, "ground_state": {"method": "r²SCAN", "program": "dft", "energy_above_hull_meV_per_atom": 68, "magnetic_order": "none"}, "notes_on_the_results": {"notes": ["With the coupling any gap is under 0.05 eV in this functional, so there are no band edges to tell of.", "HSE06 with the coupling keeps a gap, of 0.31 eV.", "The remaining notes are on the crystal's structure and ground state.", "The crystal's relaxation moved far from the starting structure."]}, "run_times": {"this_property": ["r²SCAN+SOC single point with band energies (10 atoms, 80 k-points, with a search for the band edges over many further k-points): 19 s on 16 vCPUs (AMD EPYC)."]}}